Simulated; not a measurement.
{"material": "LaH₂ on GaN(0001)", "family": "contacts to nitride semiconductors", "design": {"semiconductor": "GaN", "face": "(0001)", "contact": "LaH2"}, "name": "LaH₂ on GaN(0001)", "semiconductor": "GaN", "semiconductor_face": "(0001)", "contact": "LaH2", "contact_structure": "relaxed from COD 1538926", "contact_space_group": "Fm-3m", "spin": "none, so any magnetic order is left out", "terminating_element": null, "segregated_element": null, "method": "Periodic cells of alternating semiconductor and contact, each with two interfaces and its own orientation of the contact, which takes the strain. The learned potential PET-MAD chose each cell's endings and arrangement. Our DFT code then relaxed all but the semiconductor's middle in r²SCAN (PAW, 480 eV). A barrier joins r²SCAN's Fermi level to the bulk's HSE06 band edges through the electrostatic potential in that middle, with spin–orbit coupling in the valence edge. It is the named face's, and the interface energy is the mean of that face's and the opposite one's. The interface energy is against the bulk semiconductor and the strained contact, whose strain energy is the learned potential's, at the chemical potentials given, which are in the middle of any range that is left free, and against the pure element for any added atoms. That with no reservoir has each cell at the potentials that favour it least, of those that the two crystals allow. A relaxation has settled once its forces are under 0.12 eV/Å and the next step promises under 0.03 eV, or once they are under 0.35 eV/Å and two steps have gained under 0.03 eV.", "check_against_measurements": {"summary": "This method failed its comparison with measurements on such contacts. Against published electron barriers of 13 contacts on GaN and AlN, it was 1.16 eV off (root mean square), though studies of n-type and p-type layers differ by more than that among themselves. Within one study, the difference between two contacts was 1.00 eV off, which is worse than the 0.42 eV of predicting none. AlGaN₂, BN, most compounds and interface energies are unchecked. That comparison came before the search was made to favour stoichiometric faces, and a rerun of most of its cases was still worse than predicting none. The calculated gaps of GaN and AlN are 3.15 and 5.61 eV, against a measured 3.43 (Liu et al., MRS Proceedings) and 6.02 (Physical Review B 82, 075208, 2010). So these values are this method's, and aren't known to be a real contact's.", "properties": {}}, "notes": ["with one cell, the barrier is that of the arrangement found, and another search could give a different one", "on this polar face the barrier is rough, as the potential's slope in the semiconductor's middle is followed in a straight line to the face", "every interface is clean and at 0 K; the search lets the outer 3 to 4 Å of each crystal mix, which for a reactive metal can take up most or all of the contact, as that may be only 11 Å thick", "the search is short and can miss the lowest arrangement, and the barriers have no image lowering or band bending", "the k-mesh is shifted to leave out the zone's centre, so states at a band's very edge aren't sampled; a negative barrier means that the Fermi level lies in the band, and its size is rough", "VASP supplied the band edges' small steps from the k-mesh to the true extrema, and the spin–orbit shift", "in choosing the cells, any more or less N than a stoichiometric face has was priced at whichever end of the semiconductor's range of chemical potentials favours it least", "the search could add or remove outer atoms, so the element that meets the contact needn't be the one that usually ends this face"], "electron_barrier_eV": 0.31, "hole_barrier_eV": 2.84, "hse06_band_gap_eV": 3.15, "interface_energy_J_per_m2": 0.61, "interface_energy_with_no_reservoir_J_per_m2": 1.48, "values_are": "means over the cells", "cells_without_a_result": 0, "barrier_standard_error_eV": 0.27, "barrier_standard_error_is": "from the 0.27 eV by which such a contact's cells usually scatter", "chemical_potentials_against_the_elements_eV": {"Ga": -0.65, "N": -0.65, "La": -1.11, "H": -0.56}, "cells": [{"contact_face": "(100)", "contact_strains_percent": [-2.5, -6.2], "area_angstrom2": 44.0, "formula": "H25Ga40La15N43", "electron_barrier_eV": 0.31, "hole_barrier_eV": 2.84, "interface_energy_J_per_m2": 0.61, "rough_electron_barrier_at_the_opposite_face_eV": 0.42, "depth_of_the_deepest_atom_whose_bonding_differs_from_the_bulks_angstrom": 5.5, "k_mesh": [6, 4, 1], "largest_force_eV_per_angstrom": 0.111, "relaxation_settled": true, "thickest_mixed_layer_angstrom": 0.7, "contact_atoms": 40, "contact_atoms_over_3.6_angstrom_from_the_semiconductors": 21, "structure_from_the_learned_potential": {"lattice_angstrom": [[0.0, 5.523, 0.0], [-7.971, -2.761, 0.0], [-1.89, -1.473, 35.434]], "species": ["La", "La", "La", "H", "H", "H", "H", "H", "H", "H", "H", "La", "La", "La", "N", "N", "N", "N", "N", "Ga", "Ga", "Ga", "Ga", "Ga", "N", "N", "N", "N", "N", "Ga", "Ga", "Ga", "Ga", "Ga", "N", "N", "N", "N", "N", "Ga", "Ga", "Ga", "Ga", "Ga", "N", "N", "N", "N", "N", "Ga", "Ga", "Ga", "Ga", "Ga", "N", "N", "N", "N", "N", "Ga", "Ga", "Ga", "Ga", "Ga", "N", "N", "N", "N", "N", "Ga", "Ga", "Ga", "Ga", "Ga", "N", "N", "N", "N", "N", "Ga", "Ga", "Ga", "Ga", "Ga", "Ga", "Ga", "Ga", "N", "N", "N", "N", "N", "Ga", "Ga", "La", "La", "La", "N", "N", "N", "H", "H", "H", "H", "H", "La", "La", "La", "H", "H", "H", "H", "H", "H", "La", "La", "La", "H", "H", "H", "H", "H", "H"], "cartesian_positions_angstrom": [[-7.032, 1.198, -15.69], [-1.591, 1.268, -15.671], [-4.212, 3.97, -15.603], [-1.612, 3.83, -15.51], [-5.675, -0.126, -14.309], [-5.618, 2.493, -14.284], [-2.929, -0.005, -14.25], [-0.268, 5.388, -14.115], [-2.958, 2.432, -14.092], [-0.237, 2.52, -13.986], [-4.241, -1.36, -13.162], [-1.728, 4.024, -12.766], [-4.369, 1.063, -12.676], [-6.728, -1.68, -12.646], [-6.345, -0.041, -10.85], [-4.812, 2.701, -10.817], [-0.024, 0.008, -10.812], [-3.143, 0.004, -10.802], [-1.597, 2.837, -10.692], [-4.738, -0.974, -10.087], [-6.407, 1.792, -10.08], [-0.038, 1.875, -10.031], [-3.153, 1.87, -10.022], [-1.577, 4.681, -9.925], [-4.771, -0.927, -8.148], [-6.386, 1.83, -8.141], [-7.967, -0.917, -8.112], [-3.187, 1.843, -8.104], [-1.589, 4.619, -8.038], [-4.792, 2.759, -7.474], [-6.364, -0.003, -7.472], [-1.591, 2.759, -7.437], [-3.204, 0.006, -7.438], [-7.949, -2.753, -7.436], [-6.374, 0.001, -5.53], [-3.199, 0.0, -5.507], [-4.781, 2.76, -5.531], [0.009, 0.0, -5.506], [-1.591, 2.763, -5.504], [0.006, 1.843, -4.859], [-4.788, -0.925, -4.861], [-6.369, 1.839, -4.861], [-1.594, 4.608, -4.861], [-3.189, 1.843, -4.86], [0.0, 1.841, -2.917], [-4.783, -0.92, -2.917], [-6.377, 1.841, -2.917], [-1.594, 4.602, -2.917], [-3.188, 1.841, -2.917], [-6.377, 0.0, -2.277], [-3.188, 0.0, -2.277], [-4.783, 2.761, -2.277], [0.0, 0.0, -2.277], [-1.594, 2.761, -2.277], [-6.377, 0.0, -0.32], [-3.188, 0.0, -0.32], [-4.783, 2.761, -0.32], [0.0, 0.0, -0.32], [-1.594, 2.761, -0.32], [0.0, 1.841, 0.32], [-4.783, -0.92, 0.32], [-6.377, 1.841, 0.32], [-1.594, 4.602, 0.32], [-3.188, 1.841, 0.32], [0.0, 1.841, 2.277], [-4.783, -0.92, 2.277], [-6.377, 1.841, 2.277], [-1.594, 4.602, 2.277], [-3.188, 1.841, 2.277], [-6.377, 0.0, 2.917], [-3.188, 0.0, 2.917], [-4.783, 2.761, 2.917], [0.0, 0.0, 2.917], [-1.594, 2.761, 2.917], [-6.434, 0.006, 4.856], [-3.2, -0.04, 4.93], [-4.775, 2.74, 4.907], [0.049, 0.045, 4.833], [-1.612, 2.775, 4.929], [-0.034, 1.846, 5.588], [-4.851, -0.934, 5.656], [-6.389, 1.82, 5.52], [-1.534, 4.64, 5.625], [-3.182, 1.81, 5.261], [-6.09, -0.352, 7.746], [-4.834, 2.733, 8.142], [-0.39, 5.208, 7.694], [-6.365, 1.671, 7.556], [-7.993, -1.048, 7.679], [-4.946, -1.175, 9.235], [-3.233, 1.773, 8.681], [-1.606, 4.483, 9.088], [-1.334, 2.532, 8.952], [-3.318, -0.086, 9.334], [-6.198, -0.25, 11.104], [-3.615, 2.587, 11.121], [-0.77, -0.272, 11.136], [-0.722, 2.225, 10.963], [-3.412, 0.222, 11.396], [-6.312, 2.124, 11.658], [-4.888, -1.58, 12.677], [-2.152, 3.852, 12.617], [-6.374, -0.107, 13.609], [-3.497, 2.206, 13.628], [-0.814, 0.025, 13.642], [-3.47, -0.197, 13.739], [-0.873, 2.456, 13.792], [-6.171, 2.468, 13.879], [-4.837, 1.097, 15.419], [-2.16, 3.859, 15.308], [-7.514, -1.614, 15.398], [-7.583, 1.054, 15.37], [-4.809, -1.59, 15.365], [-2.14, 1.164, 15.397], [-0.842, -0.268, 16.831], [-6.183, -0.265, 16.844], [-3.511, 2.517, 16.82], [-4.847, -1.601, 18.305], [-2.175, 1.098, 18.223], [-7.497, 1.116, 18.354], [-7.492, -1.662, 18.352], [-4.86, 1.1, 18.273], [-2.191, 3.924, 18.265]]}, "structure_relaxed_in_r2scan": {"lattice_angstrom": [[0.0, 5.523, 0.0], [-7.971, -2.761, 0.0], [-1.645, -1.651, 35.786]], "species": ["La", "La", "La", "H", "H", "H", "H", "H", "H", "H", "H", "La", "La", "La", "N", "N", "N", "N", "N", "Ga", "Ga", "Ga", "Ga", "Ga", "N", "N", "N", "N", "N", "Ga", "Ga", "Ga", "Ga", "Ga", "N", "N", "N", "N", "N", "Ga", "Ga", "Ga", "Ga", "Ga", "N", "N", "N", "N", "N", "Ga", "Ga", "Ga", "Ga", "Ga", "N", "N", "N", "N", "N", "Ga", "Ga", "Ga", "Ga", "Ga", "N", "N", "N", "N", "N", "Ga", "Ga", "Ga", "Ga", "Ga", "N", "N", "N", "N", "N", "Ga", "Ga", "Ga", "Ga", "Ga", "Ga", "Ga", "Ga", "N", "N", "N", "N", "N", "Ga", "Ga", "La", "La", "La", "N", "N", "N", "H", "H", "H", "H", "H", "La", "La", "La", "H", "H", "H", "H", "H", "H", "La", "La", "La", "H", "H", "H", "H", "H", "H"], "cartesian_positions_angstrom": [[-7.109, 1.227, -15.715], [-1.72, 1.266, -15.704], [-4.363, 3.992, -15.685], [-1.747, 3.941, -15.525], [-5.777, -0.094, -14.334], [-5.731, 2.523, -14.283], [-3.064, 0.032, -14.261], [-0.39, 5.408, -14.098], [-3.064, 2.449, -14.11], [-0.37, 2.535, -14.026], [-4.388, -1.334, -13.15], [-1.846, 4.036, -12.799], [-4.478, 1.097, -12.729], [-6.858, -1.603, -12.734], [-6.352, -0.042, -10.786], [-4.808, 2.705, -10.776], [-0.027, 0.024, -10.759], [-3.165, 0.001, -10.778], [-1.593, 2.834, -10.681], [-4.755, -0.972, -10.104], [-6.415, 1.802, -10.096], [-0.033, 1.875, -10.027], [-3.157, 1.854, -10.048], [-1.582, 4.677, -9.95], [-4.777, -0.93, -8.125], [-6.386, 1.833, -8.12], [-7.972, -0.917, -8.085], [-3.186, 1.839, -8.096], [-1.594, 4.617, -8.038], [-4.791, 2.757, -7.483], [-6.365, -0.002, -7.478], [-1.597, 2.76, -7.447], [-3.207, 0.002, -7.45], [-7.953, -2.757, -7.445], [-6.374, -0.001, -5.518], [-3.194, 0.001, -5.502], [-4.785, 2.76, -5.52], [0.005, 0.001, -5.498], [-1.595, 2.761, -5.499], [0.004, 1.844, -4.869], [-4.786, -0.924, -4.871], [-6.373, 1.838, -4.87], [-1.595, 4.605, -4.87], [-3.193, 1.842, -4.869], [0.0, 1.841, -2.917], [-4.783, -0.92, -2.917], [-6.377, 1.841, -2.917], [-1.594, 4.602, -2.917], [-3.188, 1.841, -2.917], [-6.377, 0.0, -2.277], [-3.188, 0.0, -2.277], [-4.783, 2.761, -2.277], [0.0, 0.0, -2.277], [-1.594, 2.761, -2.277], [-6.377, 0.0, -0.32], [-3.188, 0.0, -0.32], [-4.783, 2.761, -0.32], [0.0, 0.0, -0.32], [-1.594, 2.761, -0.32], [0.0, 1.841, 0.32], [-4.783, -0.92, 0.32], [-6.377, 1.841, 0.32], [-1.594, 4.602, 0.32], [-3.188, 1.841, 0.32], [0.0, 1.841, 2.277], [-4.783, -0.92, 2.277], [-6.377, 1.841, 2.277], [-1.594, 4.602, 2.277], [-3.188, 1.841, 2.277], [-6.377, 0.0, 2.917], [-3.188, 0.0, 2.917], [-4.783, 2.761, 2.917], [0.0, 0.0, 2.917], [-1.594, 2.761, 2.917], [-6.435, 0.011, 4.839], [-3.19, -0.043, 4.914], [-4.781, 2.749, 4.911], [0.059, 0.03, 4.824], [-1.601, 2.762, 4.906], [-0.024, 1.821, 5.586], [-4.849, -0.91, 5.635], [-6.383, 1.81, 5.549], [-1.522, 4.622, 5.629], [-3.183, 1.812, 5.255], [-6.058, -0.438, 7.742], [-4.838, 2.522, 8.341], [-0.395, 5.141, 7.716], [-6.36, 1.601, 7.582], [-7.968, -1.126, 7.605], [-4.937, -1.278, 9.206], [-3.219, 1.626, 8.787], [-1.544, 4.364, 9.102], [-1.258, 2.41, 8.958], [-3.254, -0.242, 9.408], [-6.124, -0.47, 11.254], [-3.403, 2.37, 11.272], [-0.655, -0.454, 11.2], [-0.579, 1.989, 10.772], [-3.26, 0.024, 11.473], [-6.233, 1.811, 11.893], [-4.697, -1.814, 12.785], [-1.931, 3.621, 12.805], [-6.431, -0.66, 13.699], [-3.296, 1.999, 13.782], [-0.696, -0.044, 13.725], [-3.325, -0.394, 13.903], [-0.772, 2.316, 14.3], [-6.037, 2.386, 14.111], [-4.7, 0.904, 15.561], [-2.093, 3.801, 15.571], [-7.382, -1.804, 15.703], [-7.383, 0.952, 15.61], [-4.645, -1.721, 15.556], [-2.061, 0.938, 15.657], [-0.721, -0.421, 17.18], [-6.038, -0.412, 17.14], [-3.395, 2.356, 17.104], [-4.714, -1.756, 18.594], [-2.067, 0.948, 18.548], [-7.348, 0.951, 18.653], [-7.351, -1.798, 18.662], [-4.709, 0.944, 18.582], [-2.091, 3.756, 18.572]]}}], "notes_on_the_results": {"notes": ["the search could add or remove atoms at the chemical potentials given, as if from a reservoir, and the interface energy includes what that gained; had the two crystals been their only source, with pure elements left over, the same cells would give 1.48 J/m², or less if those elements reacted in turn"]}, "run_times": ["structure search with the learned potential PET-MAD, 2 runs (123 to 177 atoms): 537 to 861 s each on 16 vCPUs (AMD EPYC, Intel Xeon).", "r²SCAN relaxation in our DFT code (123 atoms): 628 s on 16 vCPUs (Intel Xeon).", "r²SCAN single point in our DFT code (123 atoms): 492 s on 16 vCPUs (Intel Xeon)."]}